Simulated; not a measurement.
{"formula": "YPt7Si2", "space_group": "I4/mmm", "property": "orbital make-up of the electronic states", "method": {"name": "r²SCAN, with Löwdin's projections of the states", "program": "our DFT code", "known_error": "In our tests on 61 crystals, our DFT code and VASP agreed within 0.05 eV on a centre and 1 point on a share nine times in ten, but another choice of orbitals often changes a share by 10 to 60% of itself, and typically moves a centre by 0.1 eV, or by 0.3 for an early metal's d and 0.7 for a metal's p."}, "notes": ["Our DFT code projects the states on free atoms' orbitals, made orthogonal by Löwdin's method, and our own script averages over energy, so counts and shares are approximate.", "A shell's centre is the mean energy of the middle 80% of its filled states, over all its element's atoms, and its marks are the means around their 10% and 90% points. Its count includes its share of the bonds, so a formally empty shell has one too.", "Energies are from the Fermi level, and states are counted down to −12 eV, or −17 for Y 4d and Si 3p. A shell may have gaps between its marks, so its centre is a mean and needn't be a level. Weight in a distant band can pull a mark far out, and the centre too.", "Densities of states are of both spins, and are converged to about 5%, except beside narrow peaks and in dips. Those at the Fermi level are averaged over about 0.1 eV, so beside a steep edge they take in its tail.", "The rest of the states lies in shells that aren't named, such as most elements' outer s, or in no orbital, as between the atoms. Most metals' empty p shells aren't projected on, so their neighbours' counts and shares take in part of that weight.", "The d shell of Y is wide enough to take in part of the neighbours' states, so its weight in the filled states and at the Fermi level can be too high.", "These states are calculated without spin–orbit coupling, which would split Pt 5d."], "structure": {"cell": {"a": 4.011, "c": 20.089}, "sites": [["Y", "2a", 0, 0, 0], ["Pt", "2b", 0, 0, 0.5], ["Pt", "4d", 0, 0.5, 0.25], ["Pt", "8g", 0, 0.5, 0.1074], ["Si", "4e", 0, 0, 0.3238]], "relaxed_in": "r²SCAN", "starting_structure": "a calculated one from the Alexandria database"}, "values": {"filled_shells": {"Y 4d": {"electrons_per_atom": 2.2, "centre_eV": -3.42, "lower_mark_eV": -5.8, "upper_mark_eV": -1.0}, "Pt 5d": {"electrons_per_atom": 9.0, "centre_eV": -3.6, "lower_mark_eV": -6.0, "upper_mark_eV": -1.5}, "Si 3p": {"electrons_per_atom": 2.8, "centre_eV": -5.39, "lower_mark_eV": -7.5, "upper_mark_eV": -1.6}}, "states_at_the_fermi_level_per_eV_per_atom": 0.27, "mean_states_per_eV_per_atom_in_ranges_from_the_fermi_level": {"−1.5 to 0 eV": 0.48, "−0.3 to 0 eV": 0.32, "0 to 0.3 eV": 0.22, "0 to 1.5 eV": 0.26}, "shares_at_the_fermi_level_percent": {"Pt 5d": 51, "Si 3p": 16, "Y 4d": 6, "the rest": 27}, "states_at_the_fermi_level_per_eV_per_atom_of_its_element": {"Y 4d": 0.17, "Pt 5d": 0.2, "Si 3p": 0.21}}, "ground_state": {"method": "r²SCAN", "program": "our DFT code", "energy_above_hull_meV_per_atom": 0, "magnetic_order": "none"}, "notes_on_the_results": {"notes": ["Within 1.5 eV of the Fermi level the density of states, per eV and atom and averaged over about 0.1 eV, is highest (0.83) at the lower end of that range. Within 1.5 eV of the Fermi level it is lowest (0.20) at +0.30 eV."]}, "run_times": {"this_property": ["Our DFT code, r²SCAN single point with density of states (10 atoms, 9×9×9 k-mesh, 17×17×17 k-mesh for the density of states): 54 s on 16 vCPUs (Intel Xeon)."]}}